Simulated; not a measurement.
{"reaction": "[Sr(C₆H₆O₇)(H₂O)₆] ⇌ [Sr(C₆H₅O₇)(H₂O)₅]⁻ + H₂O + H⁺", "what": "Loss of a proton from Sr(II) with 1 × citrate, at a net charge of 0", "ligand": {"name": "citrate", "as_a_neutral_molecule": "C₆H₈O₇", "SMILES_without_its_movable_protons,_and_with_its_donors_numbered": "[O-:1]C(CC([O-:4])=[O:5])(CC([O-:6])=[O:7])C([O-:2])=[O:3]"}, "about": "An equilibrium in water at 25 °C and infinite dilution, of the sort that decides what wet etches, cleans and polishes dissolve and keep in solution. A complex here has one central atom, and is given in its lowest form found, with whatever number of bound waters that has. Ions and ligands are crossed to fill series, so many of these species would really precipitate, polymerise or react further, or form too slowly to be seen, and none of that is considered.", "series": ["Loss of a proton from M(II) with 1 × citrate, at a net charge of 0", "Loss of a proton from Sr(II) with 1 × L, at a net charge of 0", "Loss of a proton from Sr(II) with n × citrate, at a net charge of +3 − 3n", "Loss of a proton from Sr(II) with 1 × citrate, at a net charge of q"], "method": {"solvent": "There are two models of the water, both inside a continuum. The fuller one gives each solute 12 explicit outer waters, beyond any that are bound to its centre. The other has no outer waters. The continuum has no hydrogen bonds, and hydrates small or highly charged ions too weakly, so without outer waters a reaction that neutralises charge is often too favourable by many powers of ten.", "structures": "The learned potential OrbMol-v2, with a cheap continuum and corrections from DFT, searched the number of bound waters, the donors, the protons' places, the shape and the conformation. The lowest forms were then relaxed in B3LYP-D4 by PySCF, in C-PCM water with SMD's radii, with def2-SVP on H to F, def2-TZVP on heavier atoms (less the main groups' f functions), and diffuse functions on N, chalcogens and halogens. They were ranked by their free energy in ωB97M-V, the main method, less 8 kJ/mol for each bound water, which is our estimate of its gain from outer waters. The lowest was given outer waters, as were any close second and any likely form with one or two more bound waters, which may last only among outer ones. The lowest of those was then taken, by that method and the potential's vibrations, or by DFT's own where those were in doubt. It's used in every method. The model with no outer waters uses the form from which that cluster was begun, which needn't be its own lowest. Except under its clusters, a species is described below as it is with no outer waters.", "outer_waters": "The learned potential searched about 250 arrangements of the outer waters on that form, and B3LYP-D4 relaxed the whole of the likeliest cluster in which the solute keeps its protons and ligands. Its vibrations are from one-sided differences of DFT's forces, less the potential's estimate of their anharmonic error. A solute X has the chemical potential of X(H₂O)₁₂, less that of (H₂O)₁₂ at a twelfth of the liquid's concentration. One minimum so stands for the liquid's many arrangements. Bound waters may come off as it relaxes, which leaves more than 12 outer ones, and those further ones are subtracted at water's own chemical potential. The solute's conformation isn't searched again among the waters, so it may keep an inner hydrogen bond that they would really open. A free ligand, or an ion with only water's ligands, usually has the mean of two or three independent searches. Any CCSD(T) value with outer waters is ωB97M-V's, plus what CCSD(T) changes in the reaction without them, in which each proton is for this counted as H₃O⁺ less H₂O. There is none if a species has another form among the waters.", "free_energies": "All methods share the terms for nuclear motion: a rigid rotor with B3LYP-D4's unscaled harmonic vibrations, from differences of its forces, with Grimme's free-rotor entropy for modes under about 100 cm⁻¹. Small imaginary wavenumbers, which waters' nearly free turns often give, count as real. The terms include the spin's multiplicity and the symmetry number, which for a complex and its clusters is that of its donors on the nearest ideal polyhedron, halved if it's chiral and its ligand isn't. A linear complex has the whole molecule's, if that is larger. Other forms, conformers and orbital degeneracy aren't counted. Solutes are at 1 mol/L, and water is the pure liquid.", "energies": "Final energies are single points by PySCF, in the def2-TZVPD basis with density fitting, in SMD's continuum of water at 25 °C, with SMD18's radii for Br and I and at least 2 Å for each metal. Elements past Kr have def2's scalar-relativistic core potentials, and there is no other relativity, no spin–orbit coupling and no counterpoise correction. The second continuum is C-PCM, with 1.2 times the van der Waals radii (1.32 Å for H, and at least 2.4 Å for metals) and no surface tensions. The values in a vacuum are on the same structures. There most ions with two or more negative charges don't bind their last electrons, which only the basis holds in.", "water": "With outer waters, a water molecule's chemical potential is the step from (H₂O)₁₂ to (H₂O)₁₃, by the means of about 16 searches of each. Without them, it's that of one molecule in the continuum, at 55.34 mol/L.", "protons": "With outer waters, the proton's chemical potential is calculated, as the step from (H₂O)₁₂ to H⁺(H₂O)₁₂. Without them it isn't calculated: its hydration free energy is −1112.5 kJ/mol, which Tissandier and colleagues derived from measurements (as given by Kelly, Cramer and Truhlar, J. Phys. Chem. B 111, 408).", "properties": "Charges, spins and Wiberg's bond orders are of ωB97M-V's orbitals in SMD, in intrinsic atomic orbitals that are built on the free atoms' Hartree–Fock orbitals. The frontier levels are that calculation's too, where the lowest empty one is often a diffuse state, and the dipole is about the centre of mass.", "tests": "Of 464 species that were searched again with twice the starts, 13 came out over 14 kJ/mol lower with outer waters, which is 2.5 powers of ten in a constant, and 13 as much higher. The largest fall was 25 kJ/mol. Of 925 searches of outer waters on ions that had several, 1 ended over 25 kJ/mol above their middle one, or the lower of two. Such a stray is left out, but wouldn't be noticed in a complex with a ligand, which nearly always has only one. In 189 reactions with no outer waters, ωB97M-V/def2-QZVPPD was 2.9 kJ/mol from the main method on average (4.2% of their free energies' mean size). In 189 reactions with no outer waters, ωB97M-V by Psi4 was 0.9 kJ/mol from the main method on average (1.3% of their free energies' mean size).", "runs": "The runs below include those on rival forms, whose warnings needn't apply to the forms that are used."}, "results": [{"model": "with 12 outer waters", "equation": "[Sr(C₆H₆O₇)(H₂O)₆] ⇌ [Sr(C₆H₅O₇)(H₂O)₅]⁻ + H₂O + H⁺", "known_error": "Against 183 pKa values of complexes and oxoacids that were measured, or follow from measured constants, ωB97M-V's values with 12 outer waters were 1.6 powers of ten off on average (26% of their mean size), with a mean error of −0.3. The other methods' average misses were: PBE0-D3(BJ) 2.2, r²SCAN-D4 2.6, CCSD(T) 2.1 (on 81). Between like-charged cases that differ only in the ion or the ligand, the 1548 changes were off by 55% of their measured mean size, and 90% of the 1221 of a power of ten or more had the right sign. Within one oxidation state, the 563 changes were off by 80% of their measured mean size, and 85% of the 362 of a power of ten or more had the right sign. The check of ωB97M-V, whose marks were 2 powers of ten, 50% and 85%, was missed. For the 50 with this case's charges, the mean error was −1.0, with a standard deviation of 2.2. For the 4 with this ion, the mean error was +0.3. For the 13 with this ligand, the mean error was −0.9, with a standard deviation of 1.4.", "scatter": "Independent searches of one solute's outer waters scatter by about 6 kJ/mol, which here is a standard deviation of about 1.4 in the value.", "pKa": {"ωB97M-V": 2.9, "PBE0-D3(BJ)": 0.9, "r²SCAN-D4": 1.3}, "agreement": "The 3 methods agree in sign, and span 2.0, or 69% of ωB97M-V's value. They share the structures and the model of the water, whose errors aren't in that spread."}, {"model": "with no outer waters", "equation": "[Sr(C₆H₆O₇)(H₂O)₆] ⇌ [Sr(C₆H₅O₇)(H₂O)₅]⁻ + H₂O + H⁺", "known_error": "Against 184 pKa values of complexes and oxoacids that were measured, or follow from measured constants, ωB97M-V's values with no outer waters were 3.7 powers of ten off on average (61% of their mean size), with a mean error of −1.6. The other methods' average misses were: PBE0-D3(BJ) 3.7, r²SCAN-D4 3.6, LC-ωPBE-D3(BJ) 3.8, CCSD(T) 4.3 (on 98). Between like-charged cases that differ only in the ion or the ligand, the 1583 changes were off by 91% of their measured mean size, and 87% of the 1256 of a power of ten or more had the right sign. Within one oxidation state, the 564 changes were off by 118% of their measured mean size, and 85% of the 363 of a power of ten or more had the right sign. The check of ωB97M-V, whose marks were 2 powers of ten, 50% and 85%, was missed. For the 51 with this case's charges, the mean error was −1.4, with a standard deviation of 3.9. For the 4 with this ion, the mean error was −0.3. For the 13 with this ligand, the mean error was −1.4, with a standard deviation of 2.1.", "pKa": {"ωB97M-V": 3.6, "PBE0-D3(BJ)": 6.6, "r²SCAN-D4": 6.5, "LC-ωPBE-D3(BJ)": 5.6}, "agreement": "The 4 methods agree in sign, and span 3.0, or 83% of ωB97M-V's value. They share the structures and the model of the water, whose errors aren't in that spread.", "in_another_continuum": {"ωB97M-V in C-PCM": 8.1}}], "free_energy's_parts_kJ_per_mol": {"ωB97M-V energy in a vacuum": 1533.1, "ωB97M-V SMD solvation": -313.0, "the protons' cited hydration": -1112.5, "B3LYP-D4 nuclear motion, with spin and symmetry": -87.0, "total with no outer waters": 20.6, "ωB97M-V change to the model with outer waters": -3.9, "total with 12 outer waters": 16.7}, "species": [{"species": "[Sr(C₆H₆O₇)(H₂O)₆]", "spin": "singlet", "coordination_number": 8, "shape": "dodecahedral", "bonds_to_the_centre": [{"donor": "carboxyl O (like atom 2) of C₆H₆O₇", "B3LYP-D4_lengths_Å": [2.521], "ωB97M-V_bond_orders": [0.07]}, {"donor": "carboxyl O (like atom 4) of C₆H₆O₇", "B3LYP-D4_lengths_Å": [2.62], "ωB97M-V_bond_orders": [0.05]}, {"donor": "H₂O", "B3LYP-D4_lengths_Å": [2.606, 2.608, 2.613, 2.645, 2.651, 2.671], "ωB97M-V_bond_orders": [0.05, 0.05, 0.05, 0.05, 0.04, 0.04]}], "ωB97M-V_charges_e": {"Sr": 1.77, "C₆H₆O₇": -1.85, "H₂O, on average": 0.01}, "the_ligands'_movable_protons_are_on": {"alcohol O": 1, "carboxyl O (like atom 4)": 1}, "most_positive_proton": {"on": "O", "ωB97M-V_charge_e": 0.424, "B3LYP-D4_bond_length_Å": 0.969}, "ωB97M-V_levels_eV": {"highest filled": -9.705, "lowest empty": 0.395}, "ωB97M-V_dipole_D": 38.47, "ωB97M-V_SMD_solvation_energy_kJ_per_mol": -343.7, "B3LYP-D4_zero_point_energy_kJ_per_mol": 706.8, "symmetry_number": 0.5, "searched": {"relaxations by the learned potential": 308, "constitutions ranked by DFT": 32, "forms that DFT began to relax": 9}, "other_forms": [{"form": "[Sr(C₆H₆O₇)(H₂O)₇]", "spin": "singlet", "shape": "dodecahedral", "donors": {"carboxyl O (like atom 4) of C₆H₆O₇": 1, "H₂O": 7}, "the_ligands'_movable_protons_are_on": {"alcohol O": 1, "carboxyl O (like atom 4)": 1}, "free_energy_above_it_with_no_outer_waters_kJ_per_mol": {"ωB97M-V": 7.5, "PBE0-D3(BJ)": 4.2, "r²SCAN-D4": 4.6, "LC-ωPBE-D3(BJ)": 9.5}}], "B3LYP-D4_harmonic_wavenumbers_cm⁻¹": "16 31 36 45 49 56 62 70 73 77 82 84 88 96 101 108 111 114 121 126 131 149 164 170 172 177 182 186 191 196 198 202 210 213 224 228 230 244 265 281 296 303 334 345 351 356 360 374 391 429 440 443 584 593 627 666 701 718 750 798 824 856 901 908 950 966 1074 1088 1102 1145 1189 1269 1304 1330 1342 1409 1415 1426 1436 1447 1528 1564 1569 1575 1577 1578 1580 1598 1601 1726 2338 3060 3063 3137 3140 3385 3415 3769 3769 3771 3772 3772 3823 3847 3848 3852 3852 3852", "B3LYP-D4_atoms_Å": "Sr 0.000 0.000 0.000; O 3.883 2.468 -2.678; C 2.893 3.024 -1.808; C 3.025 4.561 -1.862; C 3.329 5.179 -3.219; O 4.198 6.037 -3.345; O 2.608 4.802 -4.252; C 3.136 2.558 -0.362; C 3.102 1.042 -0.204; O 2.452 0.538 0.752; O 3.730 0.350 -1.068; C 1.491 2.548 -2.316; O 0.837 1.729 -1.632; O 1.095 3.000 -3.434; H 3.835 4.871 -1.190; H 2.094 5.022 -1.489; H 4.140 2.903 -0.064; H 2.405 3.021 0.312; O -0.145 1.660 2.004; O -2.159 -0.738 1.350; O 0.698 -1.996 1.526; O -2.006 1.593 -0.660; O 1.634 -1.323 -1.648; O -1.386 -1.587 -1.544; H 0.590 1.759 2.628; H 0.117 -2.720 1.804; H 1.779 -2.269 -1.498; H -1.978 2.038 -1.521; H -2.590 -1.582 1.145; H -1.004 -1.879 -2.387; H 4.025 1.548 -2.349; H -0.943 1.871 2.511; H -2.332 -1.469 -1.723; H 1.591 -2.373 1.521; H -2.928 1.316 -0.548; H 2.514 -0.897 -1.510; H -2.170 -0.685 2.318; H 1.943 4.045 -3.977", "forms_compared_with_outer_waters": {"about": "Each is from its own search, and as DFT left it. Their free energies are by ωB97M-V and the learned potential's vibrations, and are unsure by about 10 kJ/mol. ", "forms": [{"form": "[Sr(C₆H₆O₇)(H₂O)₆]", "spin": "singlet", "shape": "square antiprismatic", "donors": {"carboxyl O (like atom 4) of C₆H₆O₇": 1, "carboxyl O (like atom 2) of C₆H₆O₇": 1, "H₂O": 6}, "the_ligands'_movable_protons_are_on": {"alcohol O": 1, "carboxyl O (like atom 4)": 1}, "free_energy_kJ_per_mol": 0}, {"form": "[Sr(C₆H₆O₇)(H₂O)₇]", "spin": "singlet", "shape": "square antiprismatic", "donors": {"carboxyl O (like atom 4) of C₆H₆O₇": 1, "H₂O": 7}, "the_ligands'_movable_protons_are_on": {"alcohol O": 1, "carboxyl O (like atom 4)": 1}, "free_energy_kJ_per_mol": 7}]}, "its_clusters_with_outer_waters": [{"hydrogen_bonds_given_to_the_outer_waters": 9, "hydrogen_bonds_taken_from_them": 9, "ωB97M-V_charge_on_them_e": -0.04, "B3LYP-D4_bonds_to_the_centre_Å": {"carboxyl O (like atom 2) of C₆H₆O₇": [2.511], "carboxyl O (like atom 4) of C₆H₆O₇": [2.726], "H₂O": [2.624, 2.638, 2.645, 2.669, 2.676, 2.682]}, "ωB97M-V_chemical_potential_less_that_with_no_outer_waters_kJ_per_mol": -3.3}], "the_first_cluster's_B3LYP-D4_atoms_Å": "Sr 0.000 0.000 0.000; O 4.343 2.282 -2.156; C 3.364 2.857 -1.289; C 3.646 4.371 -1.186; C 4.071 5.076 -2.463; O 5.049 5.824 -2.475; O 3.352 4.907 -3.546; C 3.463 2.245 0.120; C 3.254 0.738 0.143; O 2.510 0.236 1.036; O 3.840 0.046 -0.744; C 1.955 2.571 -1.899; O 1.219 1.727 -1.355; O 1.628 3.202 -2.958; H 4.448 4.533 -0.456; H 2.745 4.882 -0.809; H 4.478 2.444 0.500; H 2.747 2.734 0.791; O -0.308 2.314 1.309; O -1.909 -0.167 1.822; O 0.958 -1.993 1.494; O -1.949 1.004 -1.442; O 1.465 -1.179 -1.850; O -1.251 -2.271 -0.686; H 0.340 2.246 2.057; H 0.540 -2.290 2.336; H 1.511 -2.137 -1.671; H -1.689 1.795 -1.974; H -2.280 -1.077 1.862; H -0.574 -2.932 -0.926; H 4.370 1.325 -1.923; H -1.178 2.351 1.735; H -1.800 -2.104 -1.493; H 1.798 -1.554 1.716; H -2.649 1.311 -0.814; H 2.372 -0.850 -1.691; H -1.502 -0.017 2.711; H 2.593 4.217 -3.374; O -2.681 -1.282 -2.775; H -2.522 -0.389 -2.381; H -3.642 -1.402 -2.759; O -1.106 3.239 -2.815; H -0.142 3.201 -3.034; H -1.548 3.616 -3.590; O 5.678 7.227 -4.796; H 5.076 6.921 -5.490; H 5.421 6.706 -4.001; O 1.516 1.622 3.203; H 0.900 0.968 3.606; H 1.984 1.129 2.488; O 1.322 -3.694 -0.587; H 1.195 -3.257 0.291; H 1.328 -4.649 -0.428; O -0.561 -2.781 3.623; H -1.325 -2.958 3.024; H -0.389 -3.606 4.100; O -2.489 -2.861 1.665; H -3.347 -3.303 1.580; H -2.110 -2.795 0.752; O -0.503 -0.049 4.163; H -0.464 -1.029 4.186; H -0.919 0.239 5.008; O -0.539 4.586 -0.347; H -0.799 4.195 -1.204; H -0.385 3.812 0.235; O -3.600 1.643 0.654; H -4.514 1.322 0.647; H -3.095 0.989 1.196; O 4.145 -2.707 -0.304; H 4.015 -1.739 -0.426; H 3.259 -3.089 -0.439; O -1.614 0.917 6.496; H -2.581 0.853 6.537; H -1.306 0.468 7.299"}, {"species": "[Sr(C₆H₅O₇)(H₂O)₅]⁻", "spin": "singlet", "coordination_number": 8, "shape": "dodecahedral", "bonds_to_the_centre": [{"donor": "carboxyl O (like atom 4) of C₆H₅O₇", "B3LYP-D4_lengths_Å": [2.537], "ωB97M-V_bond_orders": [0.07]}, {"donor": "alcohol OH of C₆H₅O₇", "B3LYP-D4_lengths_Å": [2.549], "ωB97M-V_bond_orders": [0.05]}, {"donor": "carboxyl O (like atom 2) of C₆H₅O₇", "B3LYP-D4_lengths_Å": [2.573], "ωB97M-V_bond_orders": [0.06]}, {"donor": "H₂O", "B3LYP-D4_lengths_Å": [2.604, 2.609, 2.633, 2.642, 2.68], "ωB97M-V_bond_orders": [0.05, 0.05, 0.05, 0.05, 0.04]}], "ωB97M-V_charges_e": {"Sr": 1.77, "C₆H₅O₇": -2.89, "H₂O, on average": 0.02}, "the_ligands'_movable_protons_are_on": {"alcohol O, bound to the centre": 1}, "most_positive_proton": {"on": "O", "ωB97M-V_charge_e": 0.424, "B3LYP-D4_bond_length_Å": 0.969}, "ωB97M-V_levels_eV": {"highest filled": -9.366, "lowest empty": 0.437}, "ωB97M-V_dipole_D": 40.91, "ωB97M-V_SMD_solvation_energy_kJ_per_mol": -625.9, "B3LYP-D4_zero_point_energy_kJ_per_mol": 608.1, "symmetry_number": 0.5, "searched": {"relaxations by the learned potential": 616, "constitutions ranked by DFT": 58, "forms that DFT began to relax": 18}, "other_forms": [{"form": "[Sr(C₆H₅O₇)(H₂O)₆]⁻", "spin": "singlet", "shape": "square antiprismatic", "donors": {"carboxyl O (like atom 4) of C₆H₅O₇": 1, "carboxyl O (like atom 2) of C₆H₅O₇": 1, "H₂O": 6}, "the_ligands'_movable_protons_are_on": {"alcohol O": 1}, "free_energy_above_it_with_no_outer_waters_kJ_per_mol": {"ωB97M-V": 14.7, "PBE0-D3(BJ)": 15.1, "r²SCAN-D4": 9.5, "LC-ωPBE-D3(BJ)": 21.0}}, {"form": "[Sr(C₆H₅O₇)(H₂O)₅]⁻", "spin": "singlet", "shape": "dodecahedral", "donors": {"carboxyl O (like atom 4) of C₆H₅O₇": 2, "carboxyl O (like atom 2) of C₆H₅O₇": 1, "H₂O": 5}, "the_ligands'_movable_protons_are_on": {"alcohol O": 1}, "free_energy_above_it_with_no_outer_waters_kJ_per_mol": {"ωB97M-V": 10.2, "PBE0-D3(BJ)": 15.9, "r²SCAN-D4": 8.4, "LC-ωPBE-D3(BJ)": 19.8}}], "B3LYP-D4_harmonic_wavenumbers_cm⁻¹": "15 27 34 40 45 48 53 56 64 67 70 78 81 85 97 101 106 108 112 140 141 142 150 151 155 167 176 183 189 196 202 216 221 227 233 255 302 323 328 332 340 344 350 363 396 429 514 554 578 626 676 704 760 782 812 841 908 914 938 957 1058 1110 1114 1241 1256 1303 1319 1380 1401 1403 1412 1434 1468 1565 1570 1573 1575 1576 1581 1588 1600 3043 3055 3110 3143 3186 3769 3770 3770 3770 3771 3845 3849 3850 3851 3852", "B3LYP-D4_atoms_Å": "Sr 0.000 0.000 0.000; O -0.680 0.641 -2.372; C -1.284 -0.415 -3.125; C -2.793 -0.475 -2.834; C -3.219 -0.738 -1.385; O -2.333 -0.869 -0.486; O -4.457 -0.809 -1.168; C -1.036 -0.155 -4.629; C -1.479 1.234 -5.115; O -1.965 1.335 -6.267; O -1.290 2.218 -4.327; C -0.605 -1.761 -2.738; O 0.320 -1.734 -1.875; O -1.022 -2.792 -3.319; H -3.259 -1.250 -3.461; H -3.253 0.479 -3.139; H 0.049 -0.222 -4.821; H -1.527 -0.928 -5.231; O 1.581 0.950 1.944; O 2.290 0.713 -1.086; O -1.359 0.028 2.265; O -0.670 2.519 0.108; O 0.970 -2.120 1.161; H 1.808 1.893 1.934; H 2.322 0.827 -2.049; H -2.327 0.058 2.218; H -0.687 3.084 -0.680; H 1.404 -2.827 0.659; H 2.422 0.500 2.117; H -1.124 0.596 3.015; H -0.841 1.462 -2.913; H 1.368 -2.152 2.044; H -0.521 3.123 0.851; H 2.852 1.419 -0.731", "forms_compared_with_outer_waters": {"about": "Each is from its own search, and as DFT left it. Their free energies are by ωB97M-V and the learned potential's vibrations, and are unsure by about 10 kJ/mol. ", "forms": [{"form": "[Sr(C₆H₅O₇)(H₂O)₅]⁻", "spin": "singlet", "shape": "square antiprismatic", "donors": {"alcohol OH of C₆H₅O₇": 1, "carboxyl O (like atom 4) of C₆H₅O₇": 1, "carboxyl O (like atom 2) of C₆H₅O₇": 1, "H₂O": 5}, "the_ligands'_movable_protons_are_on": {"alcohol O, bound to the centre": 1}, "free_energy_kJ_per_mol": 0}, {"form": "[Sr(C₆H₅O₇)(H₂O)₆]⁻", "spin": "singlet", "shape": "dodecahedral", "donors": {"carboxyl O (like atom 4) of C₆H₅O₇": 1, "carboxyl O (like atom 2) of C₆H₅O₇": 1, "H₂O": 6}, "the_ligands'_movable_protons_are_on": {"alcohol O": 1}, "free_energy_kJ_per_mol": 21}]}, "its_clusters_with_outer_waters": [{"hydrogen_bonds_given_to_the_outer_waters": 8, "hydrogen_bonds_taken_from_them": 10, "ωB97M-V_charge_on_them_e": -0.25, "B3LYP-D4_bonds_to_the_centre_Å": {"alcohol OH of C₆H₅O₇": [2.525], "carboxyl O (like atom 2) of C₆H₅O₇": [2.61], "carboxyl O (like atom 4) of C₆H₅O₇": [2.612], "H₂O": [2.598, 2.629, 2.64, 2.682, 2.727]}, "ωB97M-V_chemical_potential_less_that_with_no_outer_waters_kJ_per_mol": -23.3}], "the_first_cluster's_B3LYP-D4_atoms_Å": "Sr 0.000 0.000 0.000; O -1.081 0.749 -2.156; C -1.758 -0.243 -2.925; C -3.205 -0.386 -2.425; C -3.344 -0.696 -0.936; O -2.333 -1.133 -0.308; O -4.472 -0.512 -0.404; C -1.725 0.165 -4.415; C -2.208 1.587 -4.711; O -2.758 1.801 -5.827; O -2.005 2.496 -3.849; C -0.988 -1.582 -2.771; O 0.078 -1.568 -2.085; O -1.465 -2.581 -3.357; H -3.713 -1.192 -2.978; H -3.762 0.538 -2.638; H -0.681 0.122 -4.772; H -2.304 -0.550 -5.013; O 1.129 0.957 2.290; O 2.559 -0.410 -0.444; O -1.771 1.562 1.085; O 0.904 2.477 -0.491; O 0.454 -2.106 1.525; H 2.093 0.857 2.316; H 3.098 0.382 -0.214; H -2.590 1.253 1.534; H 0.682 2.923 -1.345; H 1.266 -2.639 1.336; H 0.782 0.383 3.018; H -1.436 2.330 1.582; H -1.377 1.615 -2.527; H 0.500 -1.831 2.465; H 0.592 3.066 0.228; H 2.966 -1.159 0.017; O 1.857 -3.553 -1.865; H 1.198 -2.811 -1.982; H 2.567 -3.371 -2.499; O 0.013 -0.846 3.985; H 0.264 -1.030 4.902; H -0.972 -0.990 3.926; O 0.393 3.626 -2.945; H -0.440 3.298 -3.349; H 0.308 4.591 -2.939; O 2.562 -3.650 0.761; H 2.393 -3.621 -0.216; H 3.463 -3.313 0.878; O -4.049 0.395 2.098; H -4.292 -0.005 1.217; H -4.820 0.908 2.383; O 0.102 3.465 2.001; H 0.391 4.186 2.579; H 0.574 2.654 2.304; O -3.263 -0.157 -7.660; H -3.572 0.327 -8.440; H -3.069 0.545 -6.989; O -3.369 4.386 -6.455; H -3.137 3.461 -6.185; H -3.151 4.925 -5.681; O -2.601 -1.411 3.644; H -3.137 -0.724 3.187; H -2.484 -2.106 2.951; O -0.329 -5.050 -2.933; H -0.772 -4.181 -3.098; H 0.529 -4.771 -2.556; O -2.135 -3.134 1.520; H -1.162 -2.998 1.552; H -2.397 -2.457 0.851; O 3.582 2.098 -0.020; H 3.759 2.353 0.898; H 2.641 2.359 -0.182"}], "run_times": ["a search by a learned potential (OrbMol-v2, with a cheap continuum), with single points and forces by B3LYP-D4 in C-PCM water in PySCF, 2 runs (40 to 41 atoms): 1,403 to 2,148 s each on 16 vCPUs (AMD EPYC, Intel Xeon).", "relaxation of the likeliest forms by B3LYP-D4 in C-PCM water, in PySCF, 3 runs (34 to 41 atoms): 2,538 to 3,417 s each on 16 vCPUs (AMD EPYC, Intel Xeon).", "a search by a learned potential (OrbMol-v2, with a cheap continuum), with single points by B3LYP-D4 in C-PCM water in PySCF (3 atoms): 18 s on 8 vCPUs (AMD EPYC).", "relaxation of the likeliest forms by B3LYP-D4 in C-PCM water, in PySCF (3 atoms): 17 s on 4 vCPUs (AMD EPYC).", "vibrations by B3LYP-D4 in C-PCM water, in PySCF (3 atoms): 5 s on 4 vCPUs (AMD EPYC).", "def2-TZVPD single points in PySCF, in four functionals in SMD water, and in ωB97M-V also in C-PCM and a vacuum (3 atoms): 11 s on 4 vCPUs (AMD EPYC).", "def2-TZVPD single points in PySCF, in four functionals in SMD water, and in ωB97M-V also in C-PCM and a vacuum, 6 runs (37 to 41 atoms): 987 to 1,453 s each on 16 vCPUs (AMD EPYC, Intel Xeon).", "vibrations by B3LYP-D4 in C-PCM water, in PySCF, 7 runs (34 to 41 atoms): 790 to 2,259 s each on 32 vCPUs (AMD EPYC, Intel Xeon).", "a search of outer waters by a learned potential (OrbMol-v2, with a cheap continuum), 4 runs (70 to 77 atoms): 1,659 to 2,220 s each on 32 vCPUs (AMD EPYC).", "relaxation with outer waters by B3LYP-D4 in C-PCM water, in PySCF, 4 runs (70 to 77 atoms): 1,784 to 2,523 s each on 32 vCPUs (AMD EPYC, Intel Xeon).", "def2-TZVPD single points in PySCF, in three functionals in SMD water, 4 runs (70 to 77 atoms): 1,346 to 1,477 s each on 60 vCPUs (AMD EPYC, Intel Xeon).", "vibrations with outer waters by B3LYP-D4 in C-PCM water, in PySCF, 11 runs (70 to 74 atoms): 3,110 to 7,857 s each on 32 vCPUs (AMD EPYC, Intel Xeon).", "a search by a learned potential (OrbMol-v2, with a cheap continuum), with single points by B3LYP-D4 in C-PCM water in PySCF (37 atoms): 1,433 s on 16 vCPUs (AMD EPYC).", "def2-TZVPD single points in PySCF, in four functionals in SMD water, and in ωB97M-V also in C-PCM and a vacuum, 6 runs (31 to 34 atoms): 1,318 to 1,918 s each on 8 vCPUs (AMD EPYC, Intel Xeon)."]}